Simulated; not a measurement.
{"formula": "TiNbO4", "space_group": "I-4m2", "property": "plasma frequency and Fermi velocity", "method": {"name": "r²SCAN+U (U = 1.4 eV on Ti)", "program": "The DFT code and BoltzTraP2 26.3.1", "known_error": "In our tests on 28 metals, its plasma frequencies missed the measured ones by 13% in the median and were mostly too high, most of all in the magnets Fe and FeSn, at 1.7 and 2.6 times the measured."}, "notes": ["BoltzTraP2 interpolated the bands from 625 irreducible k-points. The sums over the Fermi surface are at 300 K, without spin–orbit coupling. The plasma frequency is Drude's, unscreened. All electrons are taken to have one mean free path λ, which isn't calculated. Correlations that make electrons heavier are left out.", "These figures depend on the U, and this method can leave a real Mott insulator metallic.", "These are the figures of the magnetic order that is given, and can change much with that order.", "The remaining notes are on the crystal's structure and ground state.", "r²SCAN+U can choose the wrong magnetic order, or give one to a crystal that really has none.", "A U can give moments to a compound with one d electron that really has none, as it does the metal SrVO₃, and VO₂, whose ions really pair."], "caution": "Some of these results are doubtful; see the notes after them.", "structure": {"cell": {"a": 3.917, "c": 9.807}, "sites": [["Ti", "2a", 0, 0, 0], ["Nb", "2c", 0, 0.5, 0.25], ["O", "4e", 0, 0, 0.2101], ["O", "4f", 0, 0.5, 0.048]], "relaxed_in": "r²SCAN+U (U = 1.4 eV on Ti)", "starting_structure": "a calculated one from the Alexandria database"}, "values": {"plasma_frequency_eV": 2.22, "rms_fermi_velocity_1e5_m_per_s": 3.36, "resistivity_times_mean_free_path_1e-16_ohm_m2": 37.5, "lowest_plasma_frequency_eV": 0.15, "highest_plasma_frequency_eV": 2.72, "resistivity_times_mean_free_path_along_best_axis_1e-16_ohm_m2": 25.1, "resistivity_times_mean_free_path_along_worst_axis_1e-16_ohm_m2": null, "spin_polarisation_of_current_percent": 24}, "ground_state": {"method": "r²SCAN+U", "program": "dft", "energy_above_hull_meV_per_atom": 34, "magnetic_order": "ferromagnetic", "kind_of_order_is_decided_in_this_method": false}, "notes_on_the_results": {"notes": ["The plasma frequency is 2.72 eV in the ab plane and 0.15 along c, with a root mean square of 2.22.", "The resistivity times λ is 25.1 × 10⁻¹⁶ Ω m² in the ab plane and 4800 along c, with a harmonic mean of 37.5. A product of over 999 isn't given as a value, since it is only rough, and the k-mesh's noise can make it far too low.", "The mean plasma frequency is 1.75 eV for the majority spin and 1.37 eV for the minority spin, which add in squares. In these sums the two spins have 0.18 and 0.03 states per eV and atom, with root-mean-square velocities of 2.89 and 5.21 × 10⁵ m/s. With one relaxation time, the current's spin polarisation is 24%, in favour of the majority spin.", "A plasma frequency under 0.2 eV may be mostly the k-mesh's noise.", "The remaining notes are on the crystal's structure and ground state.", "The crystal lies 34 meV per atom above another structure of this formula, one from Alexandria in space group C2/m.", "The magnetic order is undecided, since the lowest states are too close to rank with confidence.", "The crystal comes out as a metal with its U, which suits insulators: a U favours moments, and an order of charges or orbitals that would open a gap can be missed."]}, "run_times": {"this_property": ["r²SCAN+U single point with band energies, 5 runs (6 atoms, 2,304 k-points, spin-polarised): from 22 s (bands at 100 k-points) to 96 s (bands at 320 k-points) on 16 vCPUs (Intel Xeon), summing to 3.8 min.", "BoltzTraP2, band interpolation and Boltzmann transport, 3 runs (6 atoms, 3 bands): from 6 s (100 irreducible k-points) to 8 s (625 irreducible k-points) on 4 vCPUs (AMD EPYC), summing to 20 s.", "Together these used 63 vCPU-minutes."]}}